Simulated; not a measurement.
{"formula": "ReBr2Cl2", "space_group": "C2/m", "property": "altermagnetism and spin splitting", "method": {"name": "r²SCAN+rVV10", "program": "dft", "known_error": "Its classing of a given order agreed with a second analysis for all 137 antiferromagnets in our tests, so it is as sure as the calculated order and structure."}, "notes": ["These values belong to the calculated collinear order, which may well not be the real one, and another order would have others.", "The values leave out spin–orbit coupling.", "The remaining notes are on the crystal's structure and ground state.", "The crystal's structure is within 0.1 Å of space group Immm.", "Without a U, the gap in r²SCAN+rVV10 of a compound with moments on an open d shell can be several times too narrow.", "With spin–orbit coupling a gap in r²SCAN+rVV10 is usually too narrow, so it needn't be nearer the real one than the gap without.", "The magnetic orders were compared without spin–orbit coupling, which is strong on Re, and can change which is lowest.", "r²SCAN+rVV10 can choose the wrong magnetic order, or give one to a crystal that really has none."], "values": {"is_altermagnet": false, "largest_spin_moment_within_a_sphere_μB": 1.05}, "structure": {"cell": {"a": 12.187, "b": 6.679, "c": 7.95, "beta": 130.53}, "sites": [["Re", "4g", 0, 0.2045, 0], ["Br", "4i", 0.2227, 0, 0.2207], ["Br", "4i", 0.3163, 0, 0.8179], ["Cl", "8j", 0.001, 0.2334, 0.2898]], "relaxed_in": "r²SCAN+rVV10", "starting_structure": "a calculated one from the Open Quantum Materials Database"}, "ground_state": {"method": "r²SCAN+rVV10", "program": "dft", "energy_above_hull_meV_per_atom": 0, "magnetic_order": "antiferromagnetic"}, "notes_on_the_results": {"notes": ["In the calculated order, spins are opposed in all of the Re–Re pairs at 2.73 Å and in all at 3.95 Å. The real crystal's pattern can be another.", "It isn't an altermagnet, since a translation takes one spin's atoms to the other's, which makes the two spins' bands the same at every k-point. None of the orders that were searched is one."]}}